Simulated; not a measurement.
{"formula": "SrErCuS3", "space_group": "Cmcm", "property": "orbital make-up of the electronic states", "method": {"name": "r²SCAN, with Löwdin's projections of the states", "program": "our DFT code", "known_error": "In our tests on 61 crystals, our DFT code and VASP agreed within 0.05 eV on a centre and 1 point on a share nine times in ten, but another choice of orbitals often changes a share by 10 to 60% of itself, and typically moves a centre by 0.1 eV, or by 0.3 for an early metal's d and 0.7 for a metal's p."}, "notes": ["Our DFT code projects the states on free atoms' orbitals, made orthogonal by Löwdin's method, and our own script averages over energy, so counts and shares are approximate.", "A shell's centre is the mean energy of the middle 80% of its filled states, over all its element's atoms, and its marks are the means around their 10% and 90% points. Its count includes its share of the bonds, so a formally empty shell has one too.", "Energies are from the valence-band top, and states are counted down to −12 eV, or −17 for Er 5d and S 3p. A shell may have gaps between its marks, so its centre is a mean and needn't be a level. Weight in a distant band can pull a mark far out, and the centre too.", "The shares of the highest filled and the lowest empty state are means over any states that are degenerate with them. Those within 0.3 eV can differ, since a flatter band nearby can outweigh that state.", "The rest of the states lies in shells that aren't named, such as most elements' outer s, or in no orbital, as between the atoms. Most metals' empty p shells aren't projected on, so their neighbours' counts and shares take in part of that weight.", "The empty d shell of Sr is projected on for the shares, and not for the counts.", "The d shells of Sr and Er are wide enough to take in part of the neighbours' states, so their weight in the filled states can be too high.", "The remaining notes are on the crystal's structure and ground state.", "Er is calculated as trivalent, with its 4f electrons held in the core, so their moment and levels are left out. Its PAW file is pslibrary's, regenerated with an added f projector that was set by agreement with VASP.", "r²SCAN puts Cu's and Ag's filled d levels too high, so such a compound's gap is typically 0.6 to 1.1 eV too narrow, and can close."], "values": {"filled_shells": {"Er 5d": {"electrons_per_atom": 2.0, "centre_eV": null, "lower_mark_eV": null, "upper_mark_eV": -1.1}, "Cu 3d": {"electrons_per_atom": 9.7, "centre_eV": -1.9, "lower_mark_eV": -3.6, "upper_mark_eV": -0.6}, "S 3p": {"electrons_per_atom": 5.0, "centre_eV": -2.98, "lower_mark_eV": -4.6, "upper_mark_eV": -0.9}}, "shares_within_0.3_eV_of_the_valence_band_top_percent": {"S 3p": 53, "Cu 3d": 42, "Sr 4d": 2, "Er 5d": 2, "the rest": 2}, "shares_within_0.3_eV_of_the_conduction_band_bottom_percent": {"Er 5d": 52, "Sr 4d": 29, "S 3p": 7, "Cu 3d": 5, "the rest": 7}, "shares_of_the_highest_filled_state_percent": {"S 3p": 59, "Cu 3d": 39, "Sr 4d": 1, "the rest": 1}, "shares_of_the_lowest_empty_state_percent": {"Er 5d": 50, "Sr 4d": 30, "Cu 3d": 7, "S 3p": 6, "the rest": 7}}, "structure": {"cell": {"a": 3.91, "b": 12.998, "c": 10.105}, "sites": [["Sr", "4c", 0, 0.2517, 0.25], ["Er", "4a", 0, 0, 0], ["Cu", "4c", 0, 0.5277, 0.25], ["S", "4c", 0, 0.9249, 0.25], ["S", "8f", 0, 0.3646, 0.5675]], "relaxed_in": "r²SCAN", "starting_structure": "a measured one from the Crystallography Open Database"}, "ground_state": {"method": "r²SCAN", "program": "our DFT code", "energy_above_hull_meV_per_atom": 0, "magnetic_order_without_4f_moments": "none"}, "notes_on_the_results": {"notes": ["Part of Er 5d lies far down, among the s bands, which pull its lower mark down to −12.6 eV, and can pull its centre too, which comes out at −4.18 eV, so neither is given as a value."]}, "run_times": {"this_property": ["Our DFT code, r²SCAN single point with density of states, 2 runs (12 atoms, 147 k-points, 1,350-point k-mesh for the density of states): 33 to 36 s each on 16 vCPUs (AMD EPYC).", "Of these, the runs added for the analysis of the shells (methods run: r²SCAN) used 9.6 vCPU-minutes.", "Of these, the runs added for the analysis of the band edges (methods run: r²SCAN) used 8.8 vCPU-minutes.", "A calculation may also rest on runs that weren't added for it."]}}